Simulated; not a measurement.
{"reaction": "PBr → P + Br", "what": "Loss of Br from phosphorus monobromide as a radical, in the gas", "about": "Each species is calculated as one uncharged molecule in vacuum, in its lowest form found, whatever its form in a real solid, liquid or vapour. Molecules are chosen to fill series, and some have never been made.", "series": ["Loss of Br from MBr as a radical, in the gas", "Loss of X from PX as a radical, in the gas", "Loss of Br from PBrₙ as a radical, in the gas"], "method": {"program": "The DFT code, in Gaussian basis sets, with all electrons and scalar relativity (X2C).", "structures": "Shapes, conformers and spins were searched with the learned potential OrbMol-v2. The lowest few of each spin were then relaxed in PBE0-D3(BJ), which also gave the harmonic vibrations. That used x2c-TZVPPall on C and H, and the energies' basis on other atoms.", "energies": "Single points on those structures, each with a search for lower electronic states, in x2c-TZVPPall (quadruple zeta from K on) with added diffuse functions, and with no counterpoise correction. Open shells are unrestricted, and so is a singlet where that lowers it. Each species has the spin that is lowest in ωB97M-V, which is the main method. ωB97M(2) is a double hybrid.", "CCSD(T)": "On restricted Hartree–Fock orbitals, in x2c-TZVPPall, plus MP2's change on going to x2c-QZVPPall with added diffuse functions. Hf to Hg instead have cc-pwCVTZ-PP and cc-pwCVQZ-PP, with core potentials. The valence is correlated, with any shells just under it, and the rest is frozen. It isn't extrapolated to a complete basis.", "thermal_terms": "An ideal gas at 1 bar, of rigid rotors with PBE0-D3(BJ)'s unscaled harmonic vibrations. The entropy of modes under about 100 cm⁻¹ is damped by Grimme's formula. Only one conformer counts, so entropies and free energies of floppy molecules are rough. All the methods share these terms, and the spin–orbit shift.", "charges_and_bond_orders": "Intrinsic charges and spin populations come from the DFT code's own form of intrinsic atomic orbitals, and bond orders are Wiberg–Mayer indices in similar orbitals.", "spin_orbit_coupling": "Only degenerate radicals' first-order lowering is counted, from their PBE0 orbitals, or for a free atom from the DFT code's built-in PBE atom."}, "check_against_measurements": "On 36 measured main-group bond enthalpies (nearly all to H, halogens or alkyls, and none of them to Ga or In), ωB97M-V is off by a mean of 10 kJ/mol (3.1%), and passes the marks that were set beforehand. Its changes between like molecules are 18% off, and 40 of the 40 clear ones have the right sign. The other methods' mean errors are PBE0-D3(BJ) 4.7% on 39, r²SCAN-D4 5.4% on 39, ωB97M(2) 3.3%, CCSD(T) 3.3% on 38. Cases that the two ωB97M functionals were probably fitted to don't count for those.", "check_of_the_search": "Of 139 random reactions that were searched again, with 2.5 times the effort and other random starts, 0 of 263 species and 2 of 32 saddles came out over 4 kJ/mol lower. The largest fall in a barrier was 41 kJ/mol (13%). The reaction enthalpies moved by a mean of 0.1 kJ/mol (0.04%). That leaves out 1 whose repeat hadn't ended.", "products_less_reactants": {"enthalpy_at_298_K_kJ_per_mol": {"ωB97M-V": 267.4, "PBE0-D3(BJ)": 282.7, "r²SCAN-D4": 286.3, "ωB97M(2)": 260.4, "CCSD(T)": 252.8}, "agreement": "The 5 values agree on its sign. They span 34 kJ/mol, or 13% of ωB97M-V's.", "its_parts_kJ_per_mol": {"ωB97M-V electronic energy": 282.5, "spin–orbit shift": -15.3, "PBE0-D3(BJ) zero-point energy": -2.6, "heating to 298 K": 2.9}, "PBE0-D3(BJ)_entropy_at_298_K_J_per_mol_K": 90, "ωB97M-V_Gibbs_energy_at_1_bar_kJ_per_mol": {"298 K": 241, "500 K": 222, "700 K": 203}, "D3(BJ)_dispersion's_part_of_PBE0's_value_kJ_per_mol": 3.5}, "the_broken_bond_in_PBE0-D3(BJ)": {"ligand": "Br", "distances_Å": {"P–Br": 2.171}, "bond_order": 1.27, "relaxed_force_constant_N_per_m": 256, "ligand's_intrinsic_charge_e": -0.09, "ligand's_Bader_charge_e": -0.39, "electronic_energy_to_part_the_unrelaxed_fragments_kJ_per_mol": 297, "their_relaxation_afterwards_kJ_per_mol": {"the rest": 0, "the ligand": 0}}, "ceilings_on_the_rate": {"method": "A rough ceiling, as no path was searched: the equilibrium constant, times the rate at which the two products would rejoin if every collision of hard spheres 5 Å across did so, and at most kT/h. A barrier to rejoining, a change of spin or the need to line up makes the real rate lower, perhaps by powers of ten. It's the forward rate alone, in the high-pressure limit, so a small molecule at a reactor's pressure can be far slower, and a surface far faster. The rates aren't checked against measurements, and an error of 10 kJ/mol changes one 8-fold at 300 °C. The methods share their entropies, whose error can be tenfold too, and isn't in the spread.", "200 °C": {"log10_of_the_rate_per_s": {"ωB97M-V": -14.9, "PBE0-D3(BJ)": -16.6, "r²SCAN-D4": -17.0, "ωB97M(2)": -14.1, "CCSD(T)": -13.3}, "spread_across_methods_in_powers_of_ten": 3.7, "in_ωB97M-V": {"set_by": "the products' parting", "ΔH_kJ_per_mol": 268, "log10_of_the_prefactor_of_exp(−ΔH/RT)_per_s": 14.8}}, "300 °C": {"log10_of_the_rate_per_s": {"ωB97M-V": -9.7, "PBE0-D3(BJ)": -11.1, "r²SCAN-D4": -11.5, "ωB97M(2)": -9.1, "CCSD(T)": -8.4}, "spread_across_methods_in_powers_of_ten": 3.1, "in_ωB97M-V": {"set_by": "the products' parting", "ΔH_kJ_per_mol": 269, "log10_of_the_prefactor_of_exp(−ΔH/RT)_per_s": 14.8}}, "400 °C": {"log10_of_the_rate_per_s": {"ωB97M-V": -6.1, "PBE0-D3(BJ)": -7.3, "r²SCAN-D4": -7.6, "ωB97M(2)": -5.6, "CCSD(T)": -5.0}, "spread_across_methods_in_powers_of_ten": 2.6, "in_ωB97M-V": {"set_by": "the products' parting", "ΔH_kJ_per_mol": 269, "log10_of_the_prefactor_of_exp(−ΔH/RT)_per_s": 14.8}}}, "species": [{"species": "PBr", "name": "phosphorus monobromide", "formula": "BrP", "spin": "triplet", "⟨S²⟩_in_ωB97M-V": 2.005, "spins_tried": ["singlet", "triplet"], "starts_relaxed": {"by the learned potential": 18, "by DFT, until clearly higher": 2}, "in_PBE0-D3(BJ)": {"bonds_to_the_centre": [{"ligand": "Br", "count": 1, "distances_Å": {"P–Br": 2.171}, "bond_order": 1.27, "relaxed_force_constant_N_per_m": 256, "ligand's_intrinsic_charge_e": -0.09}], "centre's_charge_e": {"intrinsic": 0.09, "Bader": 0.39}, "centre's_intrinsic_spin_population": 1.83, "dipole_moment_D": 0.28, "highest_filled_level_eV": -6.84, "orbital_gap_eV": 3.91, "zero_point_energy_kJ_per_mol": 2.6, "entropy_at_298_K_J_per_mol_K": 248, "strongest_harmonic_infrared_bands_[cm⁻¹,km/mol]": [[441, 38]], "atoms_Å": "P 0.000 0.000 0.000; Br 1.427 -0.411 -1.585"}}, {"species": "P", "name": "phosphorus atom", "formula": "P", "spin": "quartet", "⟨S²⟩_in_ωB97M-V": 3.75, "spins_tried": ["doublet", "quartet"], "electronic_energies_of_other_low_spins_over_this_one_kJ_per_mol": {"broken-symmetry doublet (a mixture of spins, with ⟨S²⟩ = 1.76 in ωB97M-V)": {"ωB97M-V": 79.4, "PBE0-D3(BJ)": 63.1, "r²SCAN-D4": 58.7, "ωB97M(2)": 92.9}}, "in_PBE0-D3(BJ)": {"centre's_intrinsic_spin_population": 3.0, "dipole_moment_D": 0.0, "highest_filled_level_eV": -7.52, "orbital_gap_eV": 4.86, "zero_point_energy_kJ_per_mol": 0.0, "entropy_at_298_K_J_per_mol_K": 163, "atoms_Å": "P 0.000 0.000 0.000"}}, {"species": "Br", "name": "bromine atom", "formula": "Br", "smiles": "[Br]", "spin": "doublet", "⟨S²⟩_in_ωB97M-V": 0.752}], "run_times": ["search over shapes, conformers and spins, with the learned potential OrbMol-v2 (2 atoms): 12 s on 4 vCPUs (AMD EPYC).", "PBE0-D3(BJ) relaxations and vibrations, in the DFT code, 3 runs (1 to 2 atoms): 7 to 26 s each on 4 vCPUs (AMD EPYC, Intel Xeon).", "single points in four functionals, with PBE0's charges and bond orders, in the DFT code, 4 runs (1 to 2 atoms): 9 to 13 s each on 4 vCPUs (AMD EPYC, Intel Xeon).", "CCSD(T) in a triple-zeta basis, and MP2 in a quadruple-zeta one, in the DFT code, 3 runs (1 to 2 atoms): 4 to 7 s each on 4 vCPUs (AMD EPYC).", "PBE0-D3(BJ) single points of the two unrelaxed fragments, in the DFT code (1 atoms): 6 s on 4 vCPUs (AMD EPYC)."]}